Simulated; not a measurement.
{"formula": "Pd2Pt3Cu2", "space_group": "C2/m", "property": "optical response and colour of a metal", "method": {"name": "r²SCAN", "program": "dft", "known_error": "In our tests on 21 metals, its reflectance near 633 nm missed the measured one by 4 percentage points in the median, but by 19 to 28 in copper, TiN and AuAl₂, and in an earlier test by 38 in VN."}, "notes": ["The spectrum is that of independent particles, without local fields or spin–orbit coupling. The free electrons' damping isn't calculated, but taken as 0.1 eV. The transitions between bands are smeared by 0.1 eV, and their lifetimes, which would smooth peaks and dips, are left out.", "A reflectance is a flat surface's at normal incidence, and the colour is that of its mirror reflection in daylight. They and ε are means over polarisations. The film is free-standing and has that mean ε, and the sunlight is AM1.5G. The sphere is far smaller than the wavelength, and a value for a range is a mean over photon energy.", "r²SCAN puts the filled d bands of Cu too high, so any transitions from them begin too low, in a true metal by some tenths of an eV.", "The lowest plasmon is taken as the first energy at which ε₁ rises through zero with an ε₂ under 2, or under 5 if that zero is sharp. The strongest peak of energy loss can lie far higher. Over 8 eV ε₁ often grazes zero, so the plasmon can be many eV wide, and another zero could have counted. Its energy hasn't been tested against measurement."], "values": {"unscreened_plasma_energy_of_free_electrons_eV": 4.59, "least_unscreened_plasma_energy_over_polarisations_eV": 3.41, "polarisation_of_plasmon_and_onset": "in the direction in which the crystal conducts best", "lowest_plasmon_eV": 23.7, "interband_onset_eV": null, "reflectance_percent": {"450 nm": 63, "550 nm": 68, "633 nm": 70, "650 nm": 70}, "permittivity_at_633_nm": {"ε1": -14, "ε2": 22}, "interband_ε2": {"0.5 eV": 154, "0.75 eV": 83, "1 eV": 56, "1.25 eV": 40, "1.5 eV": 31, "2 eV": 21, "3 eV": 11, "5 eV": 5.2}, "plasmonic_quality_−ε1/ε2_at_633_nm": 0.66, "colour_CIELAB": {"L*": 86, "a*": 0, "b*": 4, "C*": 4}, "sunlight_absorbed_by_an_opaque_piece_percent": 28, "daylight_through_a_10_nm_film_percent": 21, "width_of_hyperbolic_range_eV": 0.0, "absorption_of_a_small_sphere_in_water_um2_per_um3": {"400 to 700 nm": 15, "700 to 1350 nm": 3.1}, "mean_interband_ε2_from_800_to_2500_nm": 65}, "structure": {"cell": {"a": 12.646, "b": 2.7, "c": 6.649, "beta": 118.34}, "sites": [["Pd", "4i", 0.363, 0, 0.1743], ["Pt", "2a", 0, 0, 0], ["Pt", "4i", 0.2972, 0, 0.711], ["Cu", "4i", 0.0711, 0, 0.4326]], "relaxed_in": "r²SCAN", "starting_structure": "a calculated one from the Alexandria database"}, "ground_state": {"method": "r²SCAN", "program": "dft", "energy_above_hull_meV_per_atom": 61, "magnetic_order": "none"}, "notes_on_the_results": {"notes": ["The free electrons' plasma energy is 4.59 eV (6.2 along b, 3.7 nearly perpendicular to the ab plane and 3.4 at 5° from a). The plasmon is given for light polarised in the direction in which the crystal conducts best. That polarisation's ε₁ first rises through zero at 7.08 eV, but with an ε₂ of 3.8 that is too damped to count as a plasmon. With such a loss a zero counts only if its width is under a fifth of its energy, and this one's width is more than that energy. The lowest zero that is sharp, or has little loss, is the plasmon at 23.70 eV.", "For light polarised in the direction in which the crystal conducts best, the ε₂ of the transitions between bands is already over 1 at 0.3 eV, the lowest energy that is looked at, so no onset is given. A clear window, in which it stays under 1 just above the plasmon, is looked for only where the plasmon lies under 5 eV.", "The absorption of a small sphere of it in water has no strong, clear peak between 0.5 and 5 eV, but rises to 93 μm² per μm³ by 5 eV. The sphere's plasmon needs ε₁ near −3.5 and a small ε₂.", "From 6.36 eV to 7.16 eV, ε₁ is negative for one polarisation and positive for another, and that is the widest of several such stretches. But to count as hyperbolic it has to be larger in size than ε₂ in both, and no such range is 0.05 eV wide. Within that stretch it comes nearest at 6.93 eV, where ε is −0.27 + 3.6i at 43° from a and 0.27 + 3.7i at 15° from c.", "The remaining notes are on the crystal's structure and ground state.", "The crystal's relaxation began in space group P-1 with 7 atoms in the primitive cell, and ended within 0.03 Å of the higher symmetry of space group C2/m.", "Another structure of this formula, one from Alexandria in space group C2/m too but with its atoms arranged differently, lies 41 meV per atom below the crystal."]}, "run_times": {"this_property": ["r²SCAN single point with independent-particle optics (7 atoms, 672 k-points, 336-point k-mesh for the optics, 123 bands, k·p interpolation between the k-points): 2.1 min on 16 vCPUs (Intel Xeon)."]}}